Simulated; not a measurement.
{"material": "MgPd3", "space_group": "Pm-3m (221)", "method": "Plane-wave PAW DFT in our DFT code, on a perfect, fully ordered crystal, which may really be disordered, or stable only at another pressure or temperature. The main method, r²SCAN, relaxed it at 0 K within its space group, and searched its primitive cell for a lower electronic or magnetic state. Its Fermi surface is in r²SCAN, PBEsol, LAK (the meta-GGA of Lebeda, Aschebrock and Kümmel), HSE06 and r²SCAN with spin–orbit coupling, all from that structure and any moments, with no further search. Spin–orbit coupling is left out unless it's named. The interpolated bands were cut into sheets at a row of energies, for a thermal mean at 295 K, and Chambers's formula was summed over the electrons' semiclassical orbits on them, without magnetic breakdown. Except in any section on phonons, the scattering isn't calculated. Every state is assumed to have either the same mean free path λ or the same relaxation time, whose size then cancels from the weak-field Hall coefficient. In r²SCAN, PBEsol, LAK, HSE06 and r²SCAN with spin–orbit coupling the sheets are the program's coarser ones, since the run with the usual ones failed. The Hall tensors for assumed scattering in r²SCAN, PBEsol, LAK, HSE06 and r²SCAN with spin–orbit coupling, at 295 K, and any bands' parts of them, come instead from further runs, in which our own code summed the weak-field limit of Chambers's formula over the sheets' triangles, with no orbits. Those sheets were cut at the usual accuracy, though in r²SCAN, PBEsol, LAK, HSE06 and r²SCAN with spin–orbit coupling without the program's optional refinement.", "definitions": "The Hall tensor R is that of E = (R B) × J, and is negative for electrons. Its mean is a third of its trace. The Hall density is 1/|eR|, from that mean, and counts the carriers only for a single round pocket. ρλ is the resistivity times an equal path, and its mean is that of the mean conductivity. The Hall mobility is the size of the mean R over the mean resistivity, so in an anisotropic metal it mixes directions. It's left out where the anisotropy is extreme, or puts it above the mobility for every choice of axes. The ballistic conductance is per area of the named plane. x lies along a, y in the plane of a and b, and z at right angles to both.", "tests": "Our tests, as shares of a Hall tensor's largest component (or of 0.5e-10 m³/C, if that is more), for assumed scattering: in the main method, finer meshes and sheets moved about 4,000 metals' tensors at 0 K by a median 0.3%, about one in 100 by over 10%, and the worst by 56%. Our own sum over the triangles stands in for the orbits where the usual sheets failed, where ρλ differs over tenfold between directions, or where the tensors at 0 and 295 K lie very far apart. In PBEsol, VASP with BoltzTraP2 repeated 131 cells of up to 8 atoms within a median 2.5% for equal paths and 5% for equal times, though a tenth were over about 20% off, and the worst 73%. The finer settings moved the mean transverse magnetoresistance at 100 T nm by a median 0.3% of itself and up to 20%, where it's over 0.001%. HSE06's k-mesh is twice as coarse as the others', and neither it nor the phonons' meshes were tested.", "lab_check": "Our Hall coefficients missed their lab check, which was fixed beforehand for equal paths. In 15 nonmagnetic compounds at room temperature, two of them silicides and none an aluminide, the main method's differed from the measured ones by a median 59%, with one sign wrong, and 5 of 14 elements' signs were wrong too. For equal times the compounds' differed by 57%, with no sign wrong. With the phonons' own scattering they differed by 39%, with no sign wrong, in the 14 that gave a value. Most of the measurements are of films or were read off figures, and three doubtful ones were left out. Other studies of three of our worst misses, which we looked for only afterwards, differ from those used by up to tenfold and lie nearer to ours, so these figures may overstate our errors up to twofold.", "series": ["The Mg–Pd system: Hall coefficients", "Crystals in Pm-3m with 3 Pd and 1 X in the primitive cell: Hall coefficients", "Crystals in Pm-3m with 1 Mg and 3 X in the primitive cell: Hall coefficients"], "doubts": ["Some of these results are doubtful; see the notes after them."], "with_the_phonons'_scattering": {"method": "The linearised Boltzmann equation was solved at 295 K, at each functional's own 0 K lattice and without spin–orbit coupling, with harmonic phonons and their couplings from density-functional perturbation theory. It leaves out thermal expansion, anharmonicity, defects and all other scattering. The mean free path is ρλ over the resistivity, averaged over three axes.", "by_method": {"r²SCAN": {"Hall_coefficient_1e-10_m3_C": -1.54, "resistivity_uohm_cm": 8.31, "mean_free_path_nm": 9.89, "Hall_mobility_cm2_V_s": 19.0, "cell_lengths_A": [3.931, 3.931, 3.931]}, "PBEsol": {"Hall_coefficient_1e-10_m3_C": -1.23, "resistivity_uohm_cm": 9.01, "mean_free_path_nm": 8.36, "Hall_mobility_cm2_V_s": 14.0, "cell_lengths_A": [3.906, 3.906, 3.906]}, "RPBE": {"Hall_coefficient_1e-10_m3_C": -1.57, "resistivity_uohm_cm": 9.37, "mean_free_path_nm": 9.03, "Hall_mobility_cm2_V_s": 17.0, "cell_lengths_A": [4.01, 4.01, 4.01]}}, "the_resistivity's_lab_check": "This method missed its lab check. At room temperature the main method differed from the measured phonon-limited resistivities of 10 compounds by a factor of 1.6 on average (7 too low). Studies of one compound can differ by 70%. It differed from 16 less certain values, most of which include defects' resistance, by a factor of 1.9 on average (15 too low)."}, "Hall_coefficient_at_295_K_for_assumed_scattering_1e-10_m3_C": {"r²SCAN": {"equal_mean_free_paths": -0.242, "equal_relaxation_times": -1.66}, "PBEsol": {"equal_mean_free_paths": -0.173, "equal_relaxation_times": -1.47}, "LAK": {"equal_mean_free_paths": -0.228, "equal_relaxation_times": -1.69}, "HSE06": {"equal_mean_free_paths": -0.369, "equal_relaxation_times": -1.6}, "r²SCAN with spin–orbit coupling": {"equal_mean_free_paths": -0.329, "equal_relaxation_times": -1.61}}, "its_mean_for_equal_paths": {"sign": "All 5 methods with a value have it negative, though they share that assumption.", "range_across_methods_1e-10_m3_C": 0.196, "as_percent_of_their_mean_size": 73.0}, "from_that_mean": {"r²SCAN": {"sign": "as of electrons", "Hall_density_1e22_per_cm3": 25.8, "Hall_density_per_atom": 3.92, "Hall_mobility_for_each_nm_of_path_cm2_V_s": 0.294}, "PBEsol": {"sign": "as of electrons", "Hall_density_1e22_per_cm3": 36.1, "Hall_density_per_atom": 5.49, "Hall_mobility_for_each_nm_of_path_cm2_V_s": 0.224}, "LAK": {"sign": "as of electrons", "Hall_density_1e22_per_cm3": 27.4, "Hall_density_per_atom": 4.17, "Hall_mobility_for_each_nm_of_path_cm2_V_s": 0.264}, "HSE06": {"sign": "as of electrons", "Hall_density_1e22_per_cm3": 16.9, "Hall_density_per_atom": 2.57, "Hall_mobility_for_each_nm_of_path_cm2_V_s": 0.398}, "r²SCAN with spin–orbit coupling": {"sign": "as of electrons", "Hall_density_1e22_per_cm3": 19.0, "Hall_density_per_atom": 2.88, "Hall_mobility_for_each_nm_of_path_cm2_V_s": 0.389}}, "by_band_in_r²SCAN_for_equal_paths": {"about": "The bands near the Fermi level, upwards in energy, but for those with next to no part. Two that a screw axis sticks together on a face of the zone count as one.", "bands": [{"percent_of_the_conductivity": 1.7, "part_of_the_mean_Hall_coefficient_1e-10_m3_C": 0.136}, {"percent_of_the_conductivity": 2.2, "part_of_the_mean_Hall_coefficient_1e-10_m3_C": 0.167}, {"percent_of_the_conductivity": 40.1, "part_of_the_mean_Hall_coefficient_1e-10_m3_C": 1.12}, {"percent_of_the_conductivity": 56.0, "part_of_the_mean_Hall_coefficient_1e-10_m3_C": -1.66}]}, "magnetoresistance": {"about": "The rise of the resistivity in a field, in % and to no finer than 0.001, for equal paths. It depends only on the field times the path. A mean is over fields and currents along x, y and z. These values have no lab check.", "transverse_mean": {"r²SCAN": {"100 T nm": 2.0, "1000 T nm": 45.0}, "PBEsol": {"100 T nm": 2.0, "1000 T nm": 44.0}, "LAK": {"100 T nm": 2.1, "1000 T nm": 46.0}, "HSE06": {"100 T nm": 2.1, "1000 T nm": 46.0}, "r²SCAN with spin–orbit coupling": {"100 T nm": 1.9, "1000 T nm": 44.0}}, "longitudinal_mean": {"r²SCAN": {"100 T nm": 0.62, "1000 T nm": 11.0}, "PBEsol": {"100 T nm": 0.67, "1000 T nm": 13.0}, "LAK": {"100 T nm": 0.59, "1000 T nm": 9.3}, "HSE06": {"100 T nm": 0.56, "1000 T nm": 7.3}, "r²SCAN with spin–orbit coupling": {"100 T nm": 0.48, "1000 T nm": 11.0}}}, "Fermi_surface": {"r²SCAN": {"rho_lambda_1e-16_ohm_m2": 8.24, "mean_speed_1e5_m_s": 6.18, "ballistic_conductance_1e15_S_m2": {"(001)": 0.875, "(110)": 0.922, "(111)": 0.929}}, "PBEsol": {"rho_lambda_1e-16_ohm_m2": 7.73, "mean_speed_1e5_m_s": 5.49, "ballistic_conductance_1e15_S_m2": {"(001)": 0.938, "(110)": 0.98, "(111)": 0.99}}, "LAK": {"rho_lambda_1e-16_ohm_m2": 8.62, "mean_speed_1e5_m_s": 6.56, "ballistic_conductance_1e15_S_m2": {"(001)": 0.833, "(110)": 0.884, "(111)": 0.886}}, "HSE06": {"rho_lambda_1e-16_ohm_m2": 9.26, "mean_speed_1e5_m_s": 7.93, "ballistic_conductance_1e15_S_m2": {"(001)": 0.773, "(110)": 0.827, "(111)": 0.823}}, "r²SCAN with spin–orbit coupling": {"rho_lambda_1e-16_ohm_m2": 8.46, "mean_speed_1e5_m_s": 5.84, "ballistic_conductance_1e15_S_m2": {"(001)": 0.853, "(110)": 0.898, "(111)": 0.906}}}, "at_0_K": {"Hall_coefficient_1e-10_m3_C": {"r²SCAN": {"equal_mean_free_paths": -0.263, "equal_relaxation_times": -1.67}}, "largest_change_of_a_component_with_finer_meshes_and_sheets_in_r²SCAN": {"equal_mean_free_paths": {"1e-10_m3_C": 0.0, "percent_of_the_largest_component": 0.1}, "equal_relaxation_times": {"1e-10_m3_C": 0.001, "percent_of_the_largest_component": 0.1}}}, "copper_calculated_likewise": {"Hall_coefficient_at_295_K_1e-10_m3_C": {"with_the_phonons'_scattering": {"r²SCAN": -0.399, "PBEsol": -0.389, "RPBE": -0.477}, "equal_mean_free_paths": {"r²SCAN": -0.357, "PBEsol": -0.358, "LAK": -0.35, "HSE06": -0.375}, "equal_relaxation_times": {"r²SCAN": -0.452, "PBEsol": -0.453, "LAK": -0.444, "HSE06": -0.472}}, "transverse_magnetoresistance_at_100_T_nm_percent": {"r²SCAN": 0.027, "PBEsol": 0.027, "LAK": 0.027, "HSE06": 0.028}}, "structure_in_r²SCAN": {"conventional_cell": {"lengths_A": [3.9314, 3.9314, 3.9314], "angles_deg": [90.0, 90.0, 90.0]}, "primitive_vectors_A": [[3.9314, 0.0, 0.0], [0.0, 3.9314, 0.0], [0.0, 0.0, 3.9314]], "fractional_sites": [["Mg", 0.0, 0.0, 0.0], ["Pd", 0.0, 0.5, 0.5], ["Pd", 0.5, 0.0, 0.5], ["Pd", 0.5, 0.5, 0.0]]}, "notes_on_the_results": {"doubts": ["In HSE06 the program warned of a possible lower state, with a gap or unpaired spins, though true metals can get that warning too. None was searched for.", "In r²SCAN its bands' parts of the mean Hall coefficient for equal paths nearly cancel, so unequal scattering could change even its sign."]}, "run_times": ["r²SCAN relaxation of the crystal, with a search for lower electronic states, in our DFT code (4 atoms): 16 s on 32 vCPUs (AMD EPYC).", "r²SCAN Fermi sheets at 295 K, with their orbits in a magnetic field, in our DFT code, in which at least one calculation stopped for want of memory: 15 s on 16 vCPUs (Intel Xeon).", "r²SCAN Fermi sheets at 295 K, with their orbits in a magnetic field, in our DFT code (4 atoms): 130 s on 16 vCPUs (Intel Xeon).", "r²SCAN Fermi sheets at 0 K, with their orbits in a magnetic field, in our DFT code, 2 runs (4 atoms): 51 to 117 s each on 16 vCPUs (AMD EPYC 9755, Intel Xeon).", "PBEsol Fermi sheets at 295 K, with their orbits in a magnetic field, in our DFT code, in which at least one calculation stopped for want of memory: 37 s on 16 vCPUs (Intel Xeon).", "PBEsol Fermi sheets at 295 K, with their orbits in a magnetic field, in our DFT code (4 atoms): 108 s on 16 vCPUs (Intel Xeon).", "LAK Fermi sheets at 295 K, with their orbits in a magnetic field, in our DFT code, in which at least one calculation stopped for want of memory: 31 s on 16 vCPUs (Intel Xeon).", "LAK Fermi sheets at 295 K, with their orbits in a magnetic field, in our DFT code (4 atoms): 55 s on 16 vCPUs (Intel Xeon).", "HSE06 Fermi sheets at 295 K, with their orbits in a magnetic field, in our DFT code, in which at least one calculation stopped for want of memory: 17 s on 16 vCPUs (AMD EPYC).", "HSE06 Fermi sheets at 295 K, with their orbits in a magnetic field, in our DFT code (4 atoms): 36 s on 16 vCPUs (AMD EPYC).", "r²SCAN with spin–orbit coupling Fermi sheets at 295 K, with their orbits in a magnetic field, in our DFT code, in which at least one calculation stopped for want of memory: 68 s on 16 vCPUs (AMD EPYC 9755).", "r²SCAN with spin–orbit coupling Fermi sheets at 295 K, with their orbits in a magnetic field, in our DFT code (4 atoms): 47 s on 16 vCPUs (Intel Xeon).", "r²SCAN phonons and their Hall coefficient, in our DFT code (4 atoms): 641 s on 32 vCPUs (AMD EPYC).", "PBEsol relaxation of the crystal, with a search for lower electronic states, in our DFT code (4 atoms): 13 s on 32 vCPUs (AMD EPYC).", "PBEsol phonons and their Hall coefficient, in our DFT code (4 atoms): 220 s on 32 vCPUs (AMD EPYC).", "RPBE relaxation of the crystal, with a search for lower electronic states, in our DFT code (4 atoms): 28 s on 32 vCPUs (AMD EPYC).", "RPBE phonons and their Hall coefficient, in our DFT code (4 atoms): 478 s on 32 vCPUs (AMD EPYC 9755).", "r²SCAN Fermi sheets at 295 K, for the sum over their triangles, in our DFT code (4 atoms): 21 s on 16 vCPUs (AMD EPYC).", "PBEsol Fermi sheets at 295 K, for the sum over their triangles, in our DFT code (4 atoms): 73 s on 16 vCPUs (Intel Xeon).", "LAK Fermi sheets at 295 K, for the sum over their triangles, in our DFT code (4 atoms): 20 s on 16 vCPUs (AMD EPYC).", "HSE06 Fermi sheets at 295 K, for the sum over their triangles, in our DFT code (4 atoms): 65 s on 16 vCPUs (Intel Xeon).", "r²SCAN with spin–orbit coupling Fermi sheets at 295 K, for the sum over their triangles, in our DFT code (4 atoms): 43 s on 16 vCPUs (Intel Xeon)."]}